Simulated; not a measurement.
{"formula": "Ca2CuO2F2", "space_group": "I4/mmm", "property": "phonon spectrum", "method": {"name": "harmonic phonons by finite displacements in r²SCAN", "program": "The DFT code for the forces and phonopy 4.13 for the interpolation, with our own scripts for the force constants and sums", "known_error": "In our tests of r²SCAN on magnetic insulators, mostly with a U, the highest optical frequency at Γ, without any longitudinal shift, was typically 1% from the measured one and at worst 35% (17 crystals), and the entropy, which lacks the spins' part, up to 22% too low (4)."}, "notes": ["The force constants are from frozen waves at 5 distinct wavevectors, on a superlattice that is at least 7 Å across.", "Its magnetic state has less symmetry than its space group, as has any distortion that comes with it, which can split modes, and where it makes two kinds of one named point, the softer is listed.", "On a superlattice under 10 Å across the displacements may be off by 5% or more, since it has few of the long waves on which they rest.", "The sums over the modes are given whether or not the crystal survives to each temperature, and leave out anharmonicity, thermal expansion and the spins' part.", "An instability between the calculated wavevectors could be missed, as could a weak one to a uniform strain.", "The Debye temperature is that of a Debye spectrum with the same mean frequency, and can lie far from the usual one, which rests on the sound waves.", "The dispersion's lines are in the reciprocal axes of the conventional cell, and run from Γ up to the wave that doubles the primitive cell. A point with * is interpolated, which is least sure for the lowest branches, and can make a real mode imaginary. On a superlattice under 10 Å across, a low mode with * can be off by half or more, as one was in our test of HfVGe. The moments make some equivalent directions unlike. Each line is only one of those, and its indices don't say which. Without the LO–TO splitting, its longitudinal modes may be too low at ζ = 0, and any interpolated point is less sure.", "Wavevectors q are in the reciprocal axes of the conventional cell.", "The remaining notes are on the crystal's structure and ground state.", "r²SCAN can choose the wrong magnetic order, or give one to a crystal that really has none."], "caution": "Some of these results are doubtful; see the notes after them.", "values": {"has_imaginary_modes": false, "highest_frequency_cm-1": 603, "optical_frequencies_at_gamma_cm-1": [149, 149, 158, 182, 182, 247, 248, 254, 254, 254, 338, 338, 338, 339, 339, 396, 598, 598], "frequencies_at_zone_boundary_cm-1": {"q = (0, 0, 1)": [76, 76, 94, 94, 117, 137, 210, 210, 211, 245, 248, 248, 310, 335, 335, 342, 342, 419, 429, 598, 598], "q = (1/2, 1/2, 0)": [109, 143, 176, 176, 180, 181, 189, 223, 225, 239, 243, 269, 280, 307, 328, 344, 360, 368, 444, 463, 603], "q = (1/2, 0, 1/2)": [132, 133, 155, 162, 176, 193, 229, 246, 260, 262, 287, 291, 291, 303, 304, 319, 329, 352, 411, 546, 578]}, "dispersion_cm-1": {"(ζ, 0, 0)": {"ζ = 0": [0, 0, 0, 149, 149, 158, 182, 182, 247, 248, 254, 254, 254, 338, 338, 339, 339, 339, 396, 598, 598], "ζ = 1/4*": [48, 103, 137, 155, 172, 175, 202, 216, 240, 248, 262, 265, 282, 316, 325, 330, 334, 374, 375, 575, 588], "ζ = 1/2*": [105, 132, 156, 162, 193, 207, 224, 231, 265, 271, 279, 291, 291, 294, 319, 320, 323, 351, 411, 546, 577], "ζ = 3/4*": [102, 121, 129, 135, 164, 177, 204, 224, 233, 258, 261, 273, 312, 323, 327, 331, 352, 390, 395, 575, 588], "ζ = 1": [76, 76, 94, 94, 117, 137, 210, 210, 211, 245, 248, 248, 310, 335, 335, 342, 342, 419, 429, 598, 598]}, "(ζ, ζ, 0)": {"ζ = 0": [0, 0, 0, 149, 149, 158, 182, 182, 247, 248, 254, 254, 254, 338, 338, 339, 339, 339, 396, 598, 598], "ζ = 1/8*": [32, 49, 128, 138, 164, 175, 189, 204, 244, 248, 252, 262, 274, 321, 324, 328, 344, 364, 384, 579, 598], "ζ = 1/4*": [67, 95, 138, 185, 197, 202, 218, 235, 238, 242, 260, 276, 283, 295, 301, 315, 348, 361, 413, 532, 599], "ζ = 3/8*": [111, 139, 155, 162, 199, 199, 215, 218, 230, 231, 270, 271, 276, 311, 315, 320, 349, 366, 451, 475, 602], "ζ = 1/2": [109, 143, 176, 176, 180, 181, 189, 223, 225, 239, 243, 269, 280, 307, 328, 344, 360, 368, 444, 463, 603]}, "(0, 0, ζ)": {"ζ = 0": [0, 0, 0, 149, 149, 158, 182, 182, 247, 248, 254, 254, 254, 338, 338, 339, 339, 339, 396, 598, 598], "ζ = 1/4*": [21, 21, 52, 141, 141, 161, 188, 188, 214, 253, 253, 275, 275, 320, 337, 337, 340, 340, 413, 598, 598], "ζ = 1/2*": [42, 42, 92, 125, 125, 174, 179, 198, 198, 251, 251, 285, 294, 331, 336, 336, 341, 341, 435, 598, 598], "ζ = 3/4*": [62, 62, 107, 107, 112, 149, 195, 207, 207, 249, 249, 260, 306, 335, 335, 342, 342, 384, 441, 598, 598], "ζ = 1": [76, 76, 94, 94, 117, 137, 210, 210, 211, 245, 248, 248, 310, 335, 335, 342, 342, 419, 429, 598, 598]}}, "density_of_states": {"bin_width_cm-1": 40, "percent_of_modes": [0, 1, 5, 10, 12, 13, 15, 14, 13, 3, 3, 1, 1, 2, 5, 1]}, "mean_frequency_cm-1": 279, "mean_frequency_by_element_cm-1": {"Ca": 220, "Cu": 229, "O": 372, "F": 270}, "debye_temperature_of_the_mean_frequency_K": 535, "widest_gap_cm-1": 0, "zero_point_energy_meV_per_atom": 51.9, "vibrational_free_energy_meV_per_atom": {"50 K": 52, "100 K": 50, "200 K": 41, "298 K": 22, "600 K": -74, "1000 K": -260}, "vibrational_entropy_J_per_K_mol_atoms": {"50 K": 0.9, "100 K": 4.7, "200 K": 14.2, "298 K": 22.1, "600 K": 38.0, "1000 K": 50.4}, "isochoric_heat_capacity_J_per_K_mol_atoms": {"50 K": 2.5, "100 K": 9.4, "200 K": 17.9, "298 K": 21.2, "600 K": 23.9, "1000 K": 24.5}, "isochoric_specific_heat_at_298_K_J_per_g_K": 0.693, "mean_on_site_force_constant_N_per_m": {"Ca": 126, "Cu": 244, "O": 152, "F": 88}, "rms_displacement_along_one_axis_at_298_K_Å": {"Ca": 0.082, "Cu": 0.069, "O": 0.09, "F": 0.096}, "rms_displacement_along_one_axis_at_0_K_Å": {"Ca": 0.047, "Cu": 0.038, "O": 0.06, "F": 0.061}, "rms_displacement_by_axis_at_298_K_Å": {"Ca": {"c": 0.083, "perpendicular to c": 0.081}, "Cu": {"c": 0.084, "perpendicular to c": 0.06}, "O": {"c": 0.109, "perpendicular to c": 0.079}, "F": {"c": 0.103, "perpendicular to c": 0.092}}}, "structure": {"cell": {"a": 3.839, "c": 11.778}, "sites": [["Ca", "4e", 0, 0, 0.365], ["Cu", "2a", 0, 0, 0], ["O", "4c", 0, 0.5, 0], ["F", "4d", 0, 0.5, 0.25]], "relaxed_in": "r²SCAN", "starting_structure": "a calculated one, made by putting other elements into a structure from the Materials Project or the Crystallography Open Database and relaxing it with the learned potential PET-OMat"}, "ground_state": {"method": "r²SCAN", "program": "dft", "energy_above_hull_meV_per_atom": 13, "magnetic_order": "antiferromagnetic"}, "notes_on_the_results": {"notes": ["With so small a gap the electrons are smeared by 0.15 eV, as a metal's are, which can put some of them across it.", "The band gap in r²SCAN is too small for Born charges, so the LO–TO splitting is left out near Γ, and the top of each band of modes may be too low. So may the highest frequency, and any gap between the bands may be too wide or not be real.", "The zone's boundary is listed only where a wave doubles the cell. The softest mode there has 53% of its kinetic energy on Cu, 25% on O and 21% on Ca, and moves the atoms mostly perpendicular to c.", "The spectrum has no gap wider than 6 cm⁻¹.", "The forces are those of its calculated antiferromagnetic order at 0 K.", "The remaining notes are on the crystal's structure and ground state.", "Without a U, the gap in r²SCAN of a compound with moments on an open d shell can be several times too narrow."]}, "run_times": {"this_property": ["r²SCAN single point, 36 runs (spin-polarised): from 48 s (14 atoms, 588 k-points) to 3.0 min (28 atoms, 294 k-points) on 16 vCPUs (AMD EPYC), summing to 57 min.", "phonopy, phonon spectrum and thermal properties from given force constants (7 atoms): 2 s on 4 vCPUs (AMD EPYC).", "phonopy, phonon density of states from given force constants (7 atoms): 2 s on 4 vCPUs (AMD EPYC).", "phonopy, phonon dispersion from given force constants (7 atoms): 2 s on 4 vCPUs (AMD EPYC).", "Together these used 15 vCPU-hours."]}}